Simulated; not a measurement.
{"formula": "CsNiIrBr6", "space_group": "P312", "property": "magnetic ground state among collinear orders", "method": {"name": "r²SCAN+U+rVV10 (U = 2.4 eV on Ni)", "program": "dft", "known_error": "On oxides and halides with a U in our tests, it told rightly whether a magnet has a net moment or is an antiferromagnet in 158 of 184, missed measured ordered moments by 0.3 μB on average, and gave an order to 10 of 11 that really have none. Its competing phases and elements may have used any of our builds. Put on one zero, their energies agreed within 0.13 meV per atom in nine of ten, but about one magnetic run in fifty ended in another state."}, "notes": ["The moments are spins alone, and a site's is that within a sphere whose radius is about 0.4 of its atom's shortest bond.", "The values with spin–orbit coupling rest on a further run, with no atom moved and the spins started along c. All the others leave it out.", "In our tests on five chlorides and bromides, the gap in r²SCAN with a U was up to 1.5 eV too narrow.", "With spin–orbit coupling a gap in r²SCAN+U+rVV10 is usually too narrow, so it needn't be nearer the real one than the gap without."], "caution": "Some of these results are doubtful; see the notes after them.", "values": {"magnetic_order": "ferromagnetic", "kind_of_order_is_decided_in_this_method": false, "net_moment_μB_per_formula_unit": 2.0, "magnetisation_T": 0.078, "site_moments_μB": {"Ni": 1.64, "Br": 0.04}, "with_spin_orbit": {"sizes_of_spin_moments_μB": {"Ni": 1.63}, "net_spin_moment_μB_per_formula_unit": 2.0}, "without_it_on_the_same_k_points": {"sizes_of_spin_moments_μB": {"Ni": 1.64}, "net_spin_moment_μB_per_formula_unit": 2.0}, "list_of_orders": [{"order": "spins opposed in none of the Ni–Ni pairs at 6.48 Å and all at 8.21 Å", "energy_meV_per_magnetic_atom": -0.1}, {"order": "parallel spins", "energy_meV_per_magnetic_atom": 0}, {"order": "spins opposed in 2/3 of the Ni–Ni pairs at 6.48 Å and none at 8.21 Å", "energy_meV_per_magnetic_atom": 0.1}, {"order": "spins opposed in 2/3 of the Ni–Ni pairs at 6.48 Å and all at 8.21 Å", "energy_meV_per_magnetic_atom": 0.1}]}, "structure": {"cell": {"a": 6.481, "c": 8.209}, "sites": [["Cs", "1a", 0, 0, 0], ["Ni", "1d", "1/3", "2/3", 0.5], ["Ir", "1f", "2/3", "1/3", 0.5], ["Br", "6l", 0.3622, 0.0071, 0.3271]], "relaxed_in": "r²SCAN+U+rVV10 (U = 2.4 eV on Ni)", "starting_structure": "a calculated one from the Alexandria database"}, "ground_state": {"method": "r²SCAN+U+rVV10", "program": "dft", "energy_above_hull_meV_per_atom": 63}, "notes_on_the_results": {"notes": ["By their coarse meshes of k-points, the list's energies can be several meV off.", "The lowest orders that were compared lie within 1 meV per magnetic atom of each other, so in this method the crystal would order only below about 10 K, if at all, unless other pairs of spins couple more strongly.", "The magnetic order is undecided, since the lowest states are too close to rank with confidence. One of them has opposed spins and no net moment, and the values are for another.", "No state is clearly lower than this one, of those found from five collinear starts. The list's distances and energies, per Ni, are from rougher runs with fewer k-points, on the structure relaxed from parallel spins. With the full k-points, and relaxed only where that promised a gain, the best other state lies 0.1 meV per Ni lower. That is so slight that parallel spins are shown by convention. The list leaves out the state without moments, which lies at +2094."]}}